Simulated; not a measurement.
{"formula": "Ba2MnTeO6", "space_group": "Fm-3m", "property": "magnetocrystalline anisotropy and orbital moments", "method": {"name": "r²SCAN with spin–orbit coupling, in the projected form, by second variation", "program": "dft", "known_error": "On insulators with first-row d³ or high-spin d⁵ ions in our tests, it missed the measured anisotropy by up to 0.35 meV per magnetic atom. On eight of those in the DFT code, second variation missed by up to 0.13 meV, which was half of that crystal's measured value, and gave the wrong sign for one with a tiny anisotropy. r²SCAN has no unique form for spins that can tilt. On 60 random magnets with small cells, in the DFT code but with older PAW data and coarser k-meshes, the spin–orbit part in its multicollinear form, which we trust less, differed from the projected form's by a median of 21%, and had the other sign for 6. In the projected form, second variation came within 10% of self-consistent runs for 56 of the 58 of those that had both."}, "notes": ["Spin–orbit coupling is added to the collinear state by second variation. In r²SCAN the spin moments within atomic spheres are Mn ±4.17 μB. This calculation leaves out the U, so its moments and gap differ from the ground state's. Without spin–orbit coupling, and on a rough k-mesh, the gap is about 1.1 eV.", "The anisotropy is for 0 K, and includes the dipolar energy.", "The remaining notes are on the crystal's structure and ground state.", "In our tests on oxides of divalent Mn or Ni, the gap in r²SCAN with a U was mostly too narrow, by up to 1.8 eV.", "r²SCAN+U can choose the wrong magnetic order, or give one to a crystal that really has none."], "values": {"anisotropy_constant_MJ_per_m3": -0.08, "anisotropy_energy_meV_per_magnetic_atom": -0.069, "easy_plane_at_right_angles_to": "c", "direction_is_clear_of_the_known_error": false}, "structure": {"cell": {"a": 8.233}, "sites": [["Ba", "8c", 0.25, 0.25, 0.25], ["Mn", "4a", 0, 0, 0], ["Te", "4b", 0.5, 0.5, 0.5], ["O", "24e", 0.264, 0, 0]], "relaxed_in": "r²SCAN+U (U = 1.7 eV on Mn)", "starting_structure": "a measured one from the Crystallography Open Database"}, "ground_state": {"method": "r²SCAN+U", "program": "dft", "energy_above_hull_meV_per_atom": 0, "magnetic_order": "antiferromagnetic"}, "notes_on_the_results": {"notes": ["In the calculated order, spins are opposed in 2/3 of the Mn–Mn pairs at 5.82 Å and in none at 8.23 Å. The real crystal's pattern can be another.", "The spins come out lying in the plane at right angles to c. Along c they cost 0.069 meV per magnetic atom more, so K = −0.080 MJ/m³, to within about 0.001 from the k-points and their smearing. In our tests on insulators semilocal functionals have missed by as much as this K, so which direction is easiest is in some doubt. The order has less symmetry than the crystal, and this is for the domain whose spins are reversed by the shortest step along [011] and kept by that along [110].", "In meV per magnetic atom, the energy along a less that along c is made of −0.0366 from spin–orbit coupling in second variation and −0.0328 from the dipolar fields between the atoms (without a sample's shape). Half the change in each element's spin–orbit energy is Ba +0.0007, Mn −0.0138, Te −0.0257, O +0.0007. That splits what two elements cause together equally between them, and would add up to the first part if second order were exact.", "Orbital moments projected on orthogonalised (Löwdin) atomic orbitals are all under 0.002 μB.", "The dipolar part is summed over the spin density of the run without spin–orbit coupling. It leaves out each atom's field on itself, taking an atom to be all the points that lie nearest to it. With touching spheres as the atoms, it would be −0.0334 meV per magnetic atom, in place of −0.0328.", "In its projected form, r²SCAN sees the spin density only along the direction that is being tested, so a tilt of the spins away from that direction has no exchange field.", "The finest k-mesh has 256 points, with a smearing of 0.05 eV. The directions are compared by their free energies at that smearing. The PAW data and the cutoff, of 594 eV, are the defaults of the DFT code."]}, "run_times": {"this_property": ["r²SCAN single point (20 atoms, 32 k-points, spin-polarised): 12 s on 4 vCPUs (Intel Xeon).", "NumPy and SciPy, dipolar sum over the spin density: 12 s on 4 vCPUs (Intel Xeon).", "r²SCAN single point with force-theorem magnetic anisotropy, continued from the converged state, 2 runs (20 atoms, 32 k-points, spin-polarised): 50 s and 1.9 min (256-point k-mesh for the non-self-consistent bands) on 4 vCPUs (Intel Xeon).", "Together these used 13 vCPU-minutes."]}}